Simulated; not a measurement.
{"formula": "Pr2Zn5Pb", "space_group": "Cmcm", "property": "orbital make-up of the electronic states", "method": {"name": "r²SCAN, with Löwdin's projections of the states", "program": "our DFT code", "known_error": "In our tests on 61 crystals, our DFT code and VASP agreed within 0.05 eV on a centre and 1 point on a share nine times in ten, but another choice of orbitals often changes a share by 10 to 60% of itself, and typically moves a centre by 0.1 eV, or by 0.3 for an early metal's d and 0.7 for a metal's p."}, "notes": ["Our DFT code projects the states on free atoms' orbitals, made orthogonal by Löwdin's method, and our own script averages over energy, so counts and shares are approximate.", "A shell's centre is the mean energy of the middle 80% of its filled states, over all its element's atoms, and its marks are the means around their 10% and 90% points. Its count includes its share of the bonds, so a formally empty shell has one too.", "In our tests against measurement (in arXiv:1505.05245 and arXiv:2007.11150), r²SCAN put the d states of Zn and Cd 1.6 to 3.2 eV too high.", "Energies are from the Fermi level, and states are counted down to −17 eV. A shell may have gaps between its marks, so its centre is a mean and needn't be a level. Weight in a distant band can pull a mark far out, and the centre too.", "Densities of states are of both spins, and are converged to about 5%, except beside narrow peaks and in dips. Those at the Fermi level are averaged over about 0.1 eV, so beside a steep edge they take in its tail.", "The rest of the states lies in shells that aren't named, such as most elements' outer s, or in no orbital, as between the atoms. Most metals' empty p shells aren't projected on, so their neighbours' counts and shares take in part of that weight.", "The d shell of Pr is wide enough to take in part of the neighbours' states, so its weight in the filled states and at the Fermi level can be too high.", "These states are calculated without spin–orbit coupling, which would split Pb 6p.", "The remaining notes are on the crystal's structure and ground state.", "Pr is calculated as trivalent, with its 4f electrons held in the core, so their moment and levels are left out. Its PAW file is pslibrary's, regenerated with an added f projector that was set by agreement with VASP.", "The ground state's values with spin–orbit coupling are our DFT code's without it, plus the changes that VASP finds in r²SCAN, since our DFT code can't add it with our PAW files that hold 4f electrons in the core."], "structure": {"cell": {"a": 4.468, "b": 16.715, "c": 9.11}, "sites": [["Pr", "4a", 0, 0, 0], ["Pr", "4c", 0, 0.2053, 0.25], ["Zn", "4c", 0, 0.3917, 0.25], ["Zn", "8f", 0, 0.1852, 0.6099], ["Zn", "8f", 0, 0.341, 0.5129], ["Pb", "4c", 0, 0.5542, 0.25]], "relaxed_in": "r²SCAN", "starting_structure": "a measured one from the Crystallography Open Database"}, "values": {"filled_shells": {"Pr 5d": {"electrons_per_atom": 2.7, "centre_eV": -1.92, "lower_mark_eV": -6.3, "upper_mark_eV": -0.3}, "Zn 3d": {"electrons_per_atom": 10.0, "centre_eV": -7.34, "lower_mark_eV": -7.8, "upper_mark_eV": -6.9}, "Pb 6s": {"electrons_per_atom": 1.6, "centre_eV": -8.96, "lower_mark_eV": -9.7, "upper_mark_eV": -5.2}, "Pb 6p": {"electrons_per_atom": 3.4, "centre_eV": -2.09, "lower_mark_eV": -4.7, "upper_mark_eV": -0.7}}, "states_at_the_fermi_level_per_eV_per_atom": 0.41, "mean_states_per_eV_per_atom_in_ranges_from_the_fermi_level": {"−1.5 to 0 eV": 0.54, "−0.3 to 0 eV": 0.42, "0 to 0.3 eV": 0.34, "0 to 1.5 eV": 0.32}, "shares_at_the_fermi_level_percent": {"Pr 5d": 56, "Pb 6p": 6, "Zn 3d": 1, "the rest": 36}, "states_at_the_fermi_level_per_eV_per_atom_of_its_element": {"Pr 5d": 0.91, "Zn 3d": 0.008, "Pb 6s": 0.007, "Pb 6p": 0.21}}, "ground_state": {"method": "r²SCAN", "program": "our DFT code", "energy_above_hull_meV_per_atom": 6, "magnetic_order_without_4f_moments": "none"}, "notes_on_the_results": {"notes": ["Within 1.5 eV of the Fermi level the density of states, per eV and atom and averaged over about 0.1 eV, is highest (0.72) at −0.75 eV. It stays above half of that from −2.03 to +0.08 eV, which reaches beyond those 1.5 eV. Within 1.5 eV of the Fermi level it is lowest (0.22) at +0.65 eV."]}, "run_times": {"this_property": ["Our DFT code, r²SCAN single point with density of states (16 atoms, 256 k-points, 1,800-point k-mesh for the density of states): 1.8 min on 16 vCPUs (AMD EPYC)."]}}